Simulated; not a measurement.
{"material": "amorphous SiO₂/largely crystalline HfO₂ with an oxide layer of 75% Nb and 25% Y", "family": "dipole layers between amorphous silica and largely crystalline hafnia", "design": {"dopant": "Y", "codopant": "Nb", "share": 75}, "added_cations_1e14_per_cm2": {"Nb": 5.44, "Y": 1.81}, "method": "Learned potentials made this structure. NEP89 quenched the two films, and PET-MAD relaxed them, and then, with every mass set to 25 u, melted the middle of the stack at 5000 K, held it at 3200 K for 4.5 ps, cooled it to 1400 K in 9 ps and then to 100 K, and relaxed it. r²SCAN at 500 eV (PAW, Γ point, dipole correction) then relaxed it for up to 12 steps, towards 0.12 eV/Å. Atoms tagged 0 stayed where the potentials put them, and those tagged 2 moved as one body. The undoped stacks' and crystalline oxides' values were calculated beforehand in the DFT code, with the same PAW files. A threshold shift is the vacuum step of a blank, which is the same stack with a layer of HfO₂, less this stack's.", "check_against_measurements": "This method missed its check: for six elements, differences between mean shifts were 0.32 V off, where 0.25 was allowed and predicting no change gives 0.44. That supports a large change's direction, and not its size. The other quantities are unchecked. No measured shift was compared for Nb. Measured with Y alone, in other stacks: −0.14 V for 0.1 nm of its oxide, and −0.22 V for 0.7 nm (Zheng et al., IEEE Transactions on Electron Devices, 2022).", "limits": "There is no silicon channel, gate metal or fixed charge, and the layer was put at the interface by hand. The potentials have no explicit long-range electrostatics. PET-MAD's energies favour large dipoles more than r²SCAN's do, so it probably exaggerates differences between layers. The slab's free faces can set its gap. The melt's height is fixed by an assumed volume for each oxide, which the added thickness mostly repeats.", "note": "This is one small glass. Its step scatters from glass to glass by 0.6 to 1.2 V, depending on the layer, so only the mean of many is a prediction. A state's shares are as the DFT code divides it among the atoms, and another division would give other shares.", "zero_of_the_shifts": "The blank only adds HfO₂ to HfO₂, which should shift nothing, yet its vacuum step lies 0.26 ± 0.05 V from that of the stack with no layer, for an unknown cause. So the zero of these shifts is unsure by about that much, and those from the blank were mostly more negative than the measured ones. This layer's mean shift is negative from the blank and positive from the stack with no layer, so the calculation doesn't show which way it moves a threshold.", "threshold_shift_of_all_cells_V": {"mean": -0.268, "standard_error": 0.062, "cells": 126, "mean_from_the_stack_with_no_layer": 0.007}, "r2SCAN": {"vacuum_step_hafnia_less_silica_eV": -2.13, "slab_gap_eV": 3.261, "highest_filled_state_shares": {"Si": 0.03, "O": 0.94, "Hf": 0.0, "Nb": 0.01, "Y": 0.02}, "lowest_empty_state_shares": {"Si": 0.0, "O": 0.31, "Hf": 0.07, "Nb": 0.62, "Y": 0.0}, "threshold_shift_V": -0.272, "largest_force_left_eV_per_angstrom": 0.087, "dopants": {"Nb": {"effective_coordination_number": 4.36, "oxygen_bond_angstrom": 1.896, "share_of_its_oxygens_on_Si": 0.12, "share_of_its_oxygens_on_Hf": 0.54}, "Y": {"effective_coordination_number": 5.76, "oxygen_bond_angstrom": 2.321, "share_of_its_oxygens_on_Si": 0.42, "share_of_its_oxygens_on_Hf": 0.25}}, "Si_O_Si_bridges": 45, "oxygens_on_one_Si": 6, "O_O_bonds": 0}, "structure_from_the_learned_potentials": {"cell_angstrom": [10.5, 10.5, 30.0], "elements": "Si O O O O O Si Si Si O O Si O O O O Si O Si O O Si Si O O O Si O O Si O O Si Si O Si O Si O O Si Si Si O O O O O Si O O O O O O O O O Si O O O Si O Si O Si O O O Si O Hf Hf Hf O O O O O O O O O O O O Hf Hf Hf O O Hf Hf Hf O Hf Hf O Hf Hf O O O O O Hf O O O Hf Hf O Hf O O O Hf O Hf O O O O O O O O Hf O O O O O O Hf Hf Hf O Hf O O O O O Nb O O O O O Y Nb Nb O Nb Nb O O O O O Nb O O Y O O O O", "tags": "11100010111010010101100000010100011110001100100101010010101101101001010122221122211221111112112221212121112211112111221221111222221221212221112211111111111111111111111111", "positions_angstrom": [[9.124, 5.745, 11.469], [8.914, 5.175, 9.989], [4.255, 9.98, 10.128], [1.648, 9.165, 5.776], [3.771, 7.743, 5.399], [7.476, 1.032, 6.04], [2.729, 2.054, 12.146], [8.667, 5.42, 8.453], [6.335, 4.741, 12.402], [3.978, 2.378, 11.202], [6.299, 3.646, 11.182], [5.131, 8.196, 6.186], [0.28, 9.29, 12.564], [7.151, 5.95, 8.333], [3.136, 3.356, 7.342], [0.736, 5.528, 15.985], [9.757, 3.975, 6.43], [7.904, 5.249, 12.405], [4.71, 3.02, 7.314], [1.755, 8.16, 18.536], [1.742, 4.334, 9.588], [0.182, 9.459, 6.393], [2.316, 7.725, 6.095], [6.136, 0.165, 8.062], [9.752, 8.157, 6.055], [8.655, 4.036, 7.619], [6.038, 0.501, 6.502], [1.872, 9.023, 10.558], [9.465, 2.635, 5.625], [1.531, 4.628, 11.217], [4.958, 1.707, 6.376], [1.26, 6.576, 5.676], [10.224, 6.617, 6.24], [3.432, 8.773, 10.861], [3.694, 8.122, 12.372], [5.397, 2.57, 10.437], [7.941, 5.187, 18.768], [5.891, 5.716, 7.344], [1.317, 1.88, 8.643], [0.708, 3.971, 7.147], [5.826, 10.344, 9.698], [3.896, 6.399, 12.528], [0.189, 0.71, 8.802], [9.818, 6.382, 7.812], [8.3, 9.611, 12.646], [0.458, 9.828, 7.968], [9.933, 0.17, 5.677], [6.236, 1.204, 10.454], [9.016, 1.282, 6.393], [1.625, 3.188, 11.941], [6.062, 6.858, 6.17], [10.451, 0.333, 10.347], [9.345, 1.273, 8.014], [4.539, 5.926, 8.235], [3.742, 7.417, 10.069], [2.402, 7.455, 7.705], [9.202, 7.372, 11.491], [9.585, 5.311, 5.502], [0.972, 10.088, 11.364], [2.637, 5.639, 11.84], [4.741, 8.423, 7.756], [6.315, 7.949, 13.058], [9.406, 8.447, 12.687], [5.104, 2.772, 8.858], [6.73, 9.317, 12.368], [5.697, 9.625, 5.679], [1.774, 3.389, 8.213], [0.12, 5.198, 11.776], [5.662, 4.224, 6.744], [5.243, 5.836, 11.854], [3.788, 7.325, 8.512], [6.58, 9.279, 10.704], [4.393, 4.616, 24.161], [7.893, 9.868, 24.18], [6.143, 1.951, 23.065], [7.893, 0.836, 22.787], [2.551, 7.445, 20.916], [4.464, 7.2, 19.148], [6.145, 8.574, 24.549], [4.394, 3.363, 22.577], [7.897, 8.618, 22.594], [6.235, 7.466, 20.955], [3.106, 1.963, 13.709], [6.141, 5.763, 24.594], [6.14, 0.517, 24.601], [2.725, 9.986, 20.784], [9.544, 0.246, 17.104], [2.642, 0.926, 19.313], [4.422, 8.828, 20.467], [2.602, 6.246, 19.066], [6.097, 10.053, 20.712], [4.393, 0.835, 22.779], [7.766, 8.825, 20.534], [0.785, 3.81, 20.513], [4.393, 9.87, 24.176], [0.893, 0.837, 22.78], [0.893, 4.617, 24.167], [7.965, 3.754, 20.473], [4.395, 8.615, 22.593], [8.066, 9.502, 17.305], [7.892, 4.616, 24.165], [9.664, 2.271, 20.755], [2.643, 0.52, 24.597], [7.863, 2.531, 18.837], [7.997, 1.523, 14.835], [4.383, 2.234, 18.965], [2.645, 7.206, 23.074], [9.64, 3.324, 24.54], [1.154, 2.559, 18.823], [8.602, 5.468, 15.935], [4.378, 3.502, 20.515], [1.015, 8.838, 20.435], [9.646, 8.576, 24.55], [6.088, 0.986, 19.187], [9.599, 4.785, 20.878], [3.795, 7.912, 16.566], [7.894, 6.091, 22.781], [9.642, 1.954, 23.069], [3.123, 5.035, 17.556], [9.645, 7.207, 23.075], [2.645, 5.764, 24.594], [2.787, 4.766, 20.484], [4.375, 10.215, 18.944], [0.642, 0.09, 19.495], [0.835, 5.222, 18.91], [2.644, 3.324, 24.532], [0.888, 3.364, 22.583], [9.644, 0.519, 24.601], [2.643, 1.953, 23.063], [7.893, 3.364, 22.58], [2.439, 2.947, 16.068], [9.643, 5.764, 24.595], [0.895, 6.089, 22.781], [9.799, 3.154, 17.213], [0.894, 8.614, 22.593], [9.737, 1.43, 18.663], [0.893, 9.871, 24.176], [6.144, 7.206, 23.073], [6.142, 3.322, 24.534], [1.268, 4.083, 17.233], [6.184, 2.305, 20.918], [8.207, 10.411, 19.297], [4.394, 6.089, 22.776], [2.643, 8.576, 24.547], [5.837, 5.986, 17.158], [6.216, 6.377, 18.858], [3.996, 6.302, 14.158], [6.609, 0.557, 17.276], [1.038, 8.234, 15.718], [9.658, 8.061, 20.785], [5.855, 4.218, 13.838], [4.764, 4.557, 15.647], [9.969, 6.881, 15.715], [8.124, 4.137, 17.157], [6.562, 3.524, 16.559], [3.198, 1.322, 15.471], [6.558, 0.674, 15.141], [5.905, 10.434, 13.362], [4.947, 1.803, 15.627], [9.284, 7.871, 17.074], [3.237, 9.929, 15.06], [2.647, 2.218, 20.956], [2.35, 8.943, 16.741], [5.894, 4.819, 20.103], [7.214, 8.045, 18.682], [4.873, 8.366, 14.566], [2.398, 0.44, 17.208], [2.061, 0.617, 11.917], [9.448, 7.565, 14.049], [6.92, 9.292, 15.588]]}, "structure_after_r2SCAN": {"cell_angstrom": [10.5, 10.5, 30.0], "elements": "Si O O O O O Si Si Si O O Si O O O O Si O Si O O Si Si O O O Si O O Si O O Si Si O Si O Si O O Si Si Si O O O O O Si O O O O O O O O O Si O O O Si O Si O Si O O O Si O Hf Hf Hf O O O O O O O O O O O O Hf Hf Hf O O Hf Hf Hf O Hf Hf O Hf Hf O O O O O Hf O O O Hf Hf O Hf O O O Hf O Hf O O O O O O O O Hf O O O O O O Hf Hf Hf O Hf O O O O O Nb O O O O O Y Nb Nb O Nb Nb O O O O O Nb O O Y O O O O", "tags": "11100010111010010101100000010100011110001100100101010010101101101001010122221122211221111112112221212121112211112111221221111222221221212221112211111111111111111111111111", "positions_angstrom": [[9.292, 5.867, 11.393], [9.004, 5.198, 9.972], [4.414, 10.035, 10.171], [1.648, 9.165, 5.776], [3.771, 7.743, 5.399], [7.476, 1.032, 6.04], [2.853, 2.186, 12.096], [8.667, 5.42, 8.453], [6.529, 4.859, 12.28], [4.15, 2.545, 11.244], [6.48, 3.779, 11.044], [5.131, 8.196, 6.186], [0.533, 9.379, 12.535], [7.151, 5.95, 8.333], [3.136, 3.356, 7.342], [1.202, 5.784, 15.703], [9.757, 3.975, 6.43], [8.081, 5.401, 12.351], [4.71, 3.02, 7.314], [2.141, 8.557, 18.352], [1.833, 4.384, 9.554], [0.182, 9.459, 6.393], [2.316, 7.725, 6.095], [6.136, 0.165, 8.062], [9.752, 8.157, 6.055], [8.655, 4.036, 7.619], [6.038, 0.501, 6.502], [2.026, 9.125, 10.493], [9.465, 2.635, 5.625], [1.68, 4.72, 11.176], [4.958, 1.707, 6.376], [1.26, 6.576, 5.676], [10.224, 6.617, 6.24], [3.567, 8.832, 10.842], [3.871, 8.2, 12.346], [5.533, 2.666, 10.407], [8.445, 5.535, 18.522], [5.891, 5.716, 7.344], [1.317, 1.88, 8.643], [0.708, 3.971, 7.147], [5.948, 10.42, 9.689], [4.091, 6.483, 12.488], [0.189, 0.71, 8.802], [9.818, 6.382, 7.812], [8.558, 9.738, 12.486], [0.458, 9.828, 7.968], [9.933, 0.17, 5.677], [6.356, 1.288, 10.442], [9.016, 1.282, 6.393], [1.706, 3.27, 11.881], [6.062, 6.858, 6.17], [10.53, 0.364, 10.362], [9.345, 1.273, 8.014], [4.539, 5.926, 8.235], [3.811, 7.456, 10.066], [2.402, 7.455, 7.705], [9.399, 7.496, 11.342], [9.585, 5.311, 5.502], [1.153, 10.195, 11.314], [2.832, 5.664, 11.852], [4.741, 8.423, 7.756], [6.609, 8.043, 12.965], [9.643, 8.561, 12.538], [5.104, 2.772, 8.858], [6.992, 9.411, 12.248], [5.697, 9.625, 5.679], [1.774, 3.389, 8.213], [0.295, 5.359, 11.71], [5.662, 4.224, 6.744], [5.431, 5.964, 11.764], [3.788, 7.325, 8.512], [6.794, 9.359, 10.603], [4.961, 5.157, 23.945], [8.461, 10.41, 23.964], [6.711, 2.493, 22.849], [8.461, 1.378, 22.571], [3.12, 7.931, 20.694], [5.014, 7.642, 18.935], [6.712, 9.115, 24.333], [4.962, 3.904, 22.361], [8.465, 9.159, 22.378], [6.78, 7.952, 20.751], [3.21, 2.143, 13.661], [6.709, 6.304, 24.378], [6.708, 1.058, 24.385], [3.289, 10.449, 20.57], [10.16, 0.569, 16.895], [3.196, 1.37, 19.12], [4.987, 9.286, 20.239], [3.135, 6.711, 18.823], [6.674, 10.522, 20.458], [4.961, 1.377, 22.563], [8.328, 9.262, 20.313], [1.336, 4.277, 20.279], [4.96, 10.411, 23.96], [1.46, 1.378, 22.564], [1.461, 5.158, 23.951], [8.537, 4.185, 20.247], [4.963, 9.156, 22.377], [8.646, 9.841, 17.086], [8.459, 5.157, 23.949], [10.21, 2.756, 20.535], [3.211, 1.061, 24.381], [8.397, 2.893, 18.628], [8.425, 1.677, 14.547], [4.941, 2.681, 18.742], [3.212, 7.747, 22.858], [10.207, 3.865, 24.324], [1.711, 2.98, 18.621], [9.035, 5.721, 15.745], [4.928, 3.97, 20.291], [1.561, 9.296, 20.243], [10.214, 9.117, 24.334], [6.644, 1.428, 18.944], [10.148, 5.254, 20.622], [4.085, 8.158, 16.473], [8.462, 6.632, 22.565], [10.21, 2.496, 22.853], [3.639, 5.445, 17.369], [10.212, 7.748, 22.859], [3.213, 6.306, 24.378], [3.339, 5.244, 20.243], [4.919, 10.656, 18.711], [1.192, 0.549, 19.345], [1.374, 5.647, 18.661], [3.212, 3.865, 24.316], [1.456, 3.905, 22.367], [10.212, 1.06, 24.385], [3.211, 2.494, 22.847], [8.46, 3.905, 22.364], [3.131, 3.334, 16.002], [10.211, 6.305, 24.379], [1.462, 6.63, 22.565], [10.328, 3.488, 17.009], [1.461, 9.156, 22.377], [10.296, 1.8, 18.432], [1.461, 10.412, 23.96], [6.712, 7.748, 22.857], [6.71, 3.863, 24.318], [1.811, 4.462, 17.037], [6.737, 2.79, 20.699], [8.819, 10.803, 19.07], [4.962, 6.63, 22.56], [3.211, 9.118, 24.331], [6.324, 6.367, 16.921], [6.745, 6.791, 18.599], [4.294, 6.439, 14.111], [7.171, 0.869, 17.066], [1.43, 8.505, 15.455], [10.214, 8.497, 20.622], [6.069, 4.292, 13.7], [5.138, 4.755, 15.57], [10.396, 7.118, 15.517], [8.589, 4.396, 16.962], [7.001, 3.782, 16.427], [3.619, 1.59, 15.378], [6.992, 0.845, 14.928], [6.193, 10.524, 13.24], [5.39, 1.969, 15.397], [9.778, 8.136, 16.89], [3.665, 10.18, 14.951], [3.216, 2.699, 20.74], [2.682, 9.261, 16.52], [6.409, 5.301, 19.884], [7.772, 8.441, 18.472], [5.21, 8.502, 14.477], [2.797, 0.772, 17.054], [2.252, 0.732, 11.825], [9.693, 7.688, 13.895], [7.422, 9.514, 15.446]]}, "run_times": ["melt and quench of 2 cells with the learned potential PET-MAD, 64 runs (170 atoms): 3,307 to 7,091 s each on 4 vCPUs (AMD EPYC, Intel Xeon).", "r²SCAN relaxation, 127 runs (170 atoms): 112 to 1,051 s each on 16 vCPUs (AMD EPYC, Intel Xeon).", "HSE06 single point, 4 runs (170 atoms): 429 to 949 s each on 16 vCPUs (AMD EPYC, Intel Xeon)."]}